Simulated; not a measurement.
{"formula": "MgHfN2", "space_group": "I4_1/amd", "property": "point defect", "of": {"defect": "O on N's site"}, "method": {"name": "HSE06 supercell at one k-point, with the atoms held where r²SCAN left them after a search in PBEsol, and corrected for its size", "program": "VASP 6.6.1, with our DFT code for the band gap and the permittivities, and pydefect 0.10.1 for the correction", "known_error": "Twenty donors' levels were 0.13 eV from measured ones on average, but the eight deeper than 0.1 eV were 0.3 off and the worst 1.2."}, "notes": ["Charges from +1 to −1 were calculated, in a supercell of 80 atoms whose images lie 9.9 Å apart. There, at one mean-value k-point, away from Γ, VASP relaxed eight defect structures with PBEsol, and then, with r²SCAN, the best at each charge that the defect held. A relaxation stops, often at its first step in the second functional, once it is predicted to gain under 4 meV more in the first or 8 meV in the second, and that gain is counted. One that runs out of steps may have up to 50 meV left. The size correction (after Kumagai and Oba) uses a static permittivity of 38 to 46 by axis.", "Only the nearest neighbours are listed, so longer bonds may be left out.", "A shallow level's depth isn't the hybrid's own, since the model takes its mass and permittivity from the study in r²SCAN.", "The remaining notes are on the crystal's structure and ground state.", "The gap in r²SCAN is typically 20 to 30% too narrow, by our tests."], "caution": "Some of these results are doubtful; see the notes after them.", "values": {"host_band_gap_eV": 1.78, "stable_charges": [1, 0], "transition_levels": [{"charges": "+1/0", "above_valence_band_eV": 1.78, "below_conduction_band_eV": 0.0, "kind": "shallow donor"}]}, "structure": {"origin_choice": 2, "cell": {"a": 4.418, "c": 9.142}, "sites": [["Mg", "4a", 0, 0.75, 0.125], ["Hf", "4b", 0, 0.25, 0.375], ["N", "8e", 0, 0.25, 0.1353]], "relaxed_in": "r²SCAN", "starting_structure": "a calculated one from the Open Quantum Materials Database"}, "ground_state": {"method": "r²SCAN", "program": "our DFT code", "energy_above_hull_meV_per_atom": 0, "magnetic_order": "none"}, "notes_on_the_results": {"notes": ["VASP then ran HSE06 on two of the defect's structures and on the perfect cell, with the atoms held. Those are the states that were stable in r²SCAN or might become so, and the hybrid hasn't tested any other charge. The valence-band top is the perfect cell's highest level, moved by r²SCAN's step from its k-point to the true top, and the gap of 1.8 eV is HSE06's by our DFT code. These values leave out spin–orbit coupling, which narrows the ground state's gap by 0.06 eV.", "As the Fermi level rises through the gap, the defect's charge goes from +1 to 0. (+1/0) is shallow: no deeper state of its electron was found, and a hydrogen-like model with a calculated band mass of 0.28 free-electron masses binds it by under 0.01 eV. No negative state was found to be stable in the gap.", "Counting from the valence-band top, the study from r²SCAN's energies, in the same gap, has (+1/0) shallow, under 0.01 eV from the conduction-band bottom by a hydrogen-like model.", "At a charge of +1, it has 3 Mg at 2.22 to 2.44 Å and 3 Hf at 2.26 to 2.30 Å, where N had 3 Hf at 2.20 Å and 3 Mg at 2.21 to 2.38 Å.", "In HSE06 some of the charge is in a band at a charge of 0, so that state is left out.", "At a charge of −1 the extra electrons spread widely from each of the search's usual starting structures that settled in PBEsol, whose conduction band lies too low. So four distorted starting structures were relaxed again at a k-point where that band lies 0.60 eV higher. None gave a settled structure with those electrons localised in the gap. A DX centre isn't ruled out.", "These further numbers aren't settled. A state at a charge of 0 isn't counted, since some of the charge is in a band. If it is counted, then by HSE06's own states, at +1 and 0, (+1/0) lies 0.67 eV inside the conduction band. The energy of so spread an electron depends on the cell. At its one k-point, the perfect crystal's lowest empty level lies 0.87 eV above the conduction-band bottom, and the electron gains up to 0.15 eV by exchange with itself."]}, "run_times": {"this_property": ["Our DFT code, r²SCAN single point (8 atoms, 5×5×5 k-mesh): 7 s on 4 vCPUs (AMD EPYC).", "Our DFT code, HSE06 single point (8 atoms, 6×6×6 k-mesh): 21 s on 16 vCPUs (AMD EPYC).", "Our DFT code, r²SCAN single point with band energies (8 atoms, 245 k-points, bands at 4 k-points): 7 s on 4 vCPUs (AMD EPYC).", "Our DFT code, r²SCAN DFPT Γ-point phonons, permittivity and Born charges with their ground state (8 atoms, 245 k-points, further k-points of its own for the field's response): 14 s on 16 vCPUs (AMD EPYC).", "pydefect, finite-size charge corrections, 8 runs: 2 to 3 s each on 4 vCPUs, summing to 19 s.", "Its runs, timed or not, include those on the perfect crystal, and the semilocal search for the defect's structures."]}}